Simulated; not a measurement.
{"formula": "LaRu4P12", "space_group": "Im-3", "property": "a first look at the mean thermal expansion and, from orthorhombic up, each axis's", "method": {"name": "quasi-harmonic phonons in a learned potential, starting from the crystal as relaxed in r²SCAN", "program": "the learned potential PET-MAD", "settings": {"potential": "PET-MAD"}, "run_in": "PET-MAD", "by_quantity": ["bulk modulus: PET-MAD, Reuss's bound at 300 K, on a structure that the potential relaxed and DFT didn't", "Grüneisen parameter, linear thermal expansion: PET-MAD, quasi-harmonic to first order, on a structure that the potential relaxed and DFT didn't, at 300 K", "heat capacity: PET-MAD, quasi-harmonic to first order, at constant pressure, on a structure that the potential relaxed and DFT didn't, at 300 K", "mean linear thermal expansion: PET-MAD, quasi-harmonic to first order, on a structure that the potential relaxed and DFT didn't"], "in_general": "The potential, not DFT, relaxes the crystal, whose phonons are calculated with it pulled and pushed. Grüneisen's relation gives the expansion, at the volume of 0 K. A potential's phonons can change erratically with strain. Which axis expands most is often wrong. The potential gives the forces and stresses. Our own scripts relax the crystal and take its compliance and force constants by finite differences, phonopy interpolates those, and the scripts sum over the modes.", "caveats": ["This first-order formula was chosen here over the full quasi-harmonic one because it matched measured expansions better, and this crystal may have been among those compared."]}, "values": {"mean_linear_thermal_expansion_at_300_K_by_a_learned_potential_in_10⁻⁶/K": 9.2, "mean_linear_thermal_expansion_from_300_to_1000_K_by_a_learned_potential_in_10⁻⁶/K": 10.2, "mean_Grüneisen_parameter_at_300_K_by_a_learned_potential": 1.53, "thermal_pressure_coefficient_at_300_K_by_a_learned_potential_in_MPa/K": 3.54, "Reuss_bulk_modulus_at_300_K_by_a_learned_potential_in_GPa": "126.3 (and 129.7 at 0 K without vibrations)", "heat_capacity_at_constant_pressure_at_300_K_by_a_learned_potential_in_J/(K·mol_of_atoms)": 22.2, "thermal_expansion_along_a_at_300_K_by_a_learned_potential_in_10⁻⁶/K": 9.2, "thermal_expansion_along_b_at_300_K_by_a_learned_potential_in_10⁻⁶/K": 9.2, "thermal_expansion_along_c_at_300_K_by_a_learned_potential_in_10⁻⁶/K": 9.2}, "structure": {"cell": {"a": 8.085}, "sites": [["La", "2a", 0, 0, 0], ["Ru", "8c", 0.25, 0.25, 0.25], ["P", "24g", 0, 0.1439, 0.3583]], "relaxed_in": "r²SCAN", "starting_structure": "a calculated one from the Materials Project"}, "notes_on_the_results": {"notes": ["Thermal expansion, quasi-harmonic to first order, in the learned potential PET-MAD, which learned r²SCAN. The potential itself relaxed the crystal, to 15.60 Å³ per atom, and every value here is for that structure, which DFT didn't relax. The phonons are on a dense mesh, with the crystal pulled and pushed a little. It leaves out electrons, spins, defects, melting and other changes of phase, and any anharmonicity beyond the modes' shift with strain.", "At 300 K the mean linear coefficient is 9.2 × 10⁻⁶/K. The mean coefficient is 4.2 at 100 K, 7.9 at 200 K, 9.8 at 400 K, 10.1 at 500 K, 10.3 at 700 K, 10.4 at 1000 K and 10.5 at 1300 K, and averages 10.2 from 300 to 1000 K. The modes and the stiffness are kept as at 0 K, so a real crystal's coefficient usually rises further when hot.", "At 300 K the coefficient is the mean Grüneisen parameter, 1.53, times the heat capacity, 2.32 J/(K cm³), over three times the bulk modulus, 127.9 GPa by Reuss's bound, all at the volume that zero-point motion gives at 0 K. The first two multiply to the thermal pressure coefficient, by which the pressure rises at fixed volume: 3.54 MPa/K.", "The lowest third of the modes, at 146 cm⁻¹ on average and with 52% of their kinetic energy on Ru, have a Grüneisen parameter of 1.38, and add 3.0 × 10⁻⁶/K to the mean coefficient. For the middle third (265 cm⁻¹, 83% on P) those are 1.50 and 3.0, and for the highest (340 cm⁻¹, 97% on P) 1.73 and 3.2.", "Zero-point motion changes the static crystal's volume by +0.58%, and warming to 300 K by a further +0.50%. That takes the bulk modulus from the static crystal's 129.7 GPa to 126.3. The heat capacity at 300 K is 21.9 J/(K·mol of atoms) at constant volume, and 22.2 at constant pressure."]}, "run_times": {"this_calculation": ["The learned potential PET-MAD, relaxation (17 atoms): 17 s on 4 vCPUs (AMD EPYC).", "The learned potential PET-MAD, relaxation, and quasi-harmonic phonons in supercells (17-atom unit cell): 94 s on 4 vCPUs (AMD EPYC).", "Together these used 7.4 vCPU-minutes."]}}